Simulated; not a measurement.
{"formula": "NiIr2Te4", "space_group": "Fd-3m", "property": "band gap", "method": {"name": "HSE06, without phonons or spin–orbit coupling, but for the values that name the coupling", "program": "dft", "known_error": "In our tests HSE06 closed several narrow gaps, of up to 0.3 eV, and an optical one of 0.75 eV. A zero can also be false where the real crystal has a lower symmetry."}, "notes": ["The calculation keeps the crystal's symmetry, so it could miss a gap that needs orbitals or charges to order, or atoms to pair."], "structure": {"origin_choice": 2, "cell": {"a": 10.88}, "sites": [["Ir", "16c", 0, 0, 0], ["Ni", "8b", 0.375, 0.375, 0.375], ["Te", "32e", 0.2441, 0.2441, 0.2441]], "relaxed_in": "r²SCAN", "starting_structure": "a guess, made by putting other elements into a known structure and scaling its cell"}, "values": {"band_gap_eV": 0.0, "band_gap_with_spin_orbit_eV": 0.0}, "ground_state": {"method": "r²SCAN", "program": "dft", "energy_above_hull_meV_per_atom": 2, "band_gap_eV": 0.0, "band_gap_with_spin_orbit_eV": 0.0, "magnetic_order": "none"}, "notes_on_the_results": {"notes": ["When HSE06 is made self-consistent with spin–orbit coupling, there is still no gap."]}, "run_times": {"this_property": ["HSE06 single point with band energies (14 atoms, 4×4×4 k-mesh, bands at 1 k-point): 22 s on 16 vCPUs (AMD EPYC).", "HSE06 single point (14 atoms, 4×4×4 k-mesh): 22 s on 16 vCPUs (AMD EPYC).", "r²SCAN+SOC single point with band energies (14 atoms, 5×5×5 k-mesh, with a search for the band edges over many further k-points): 11 s on 16 vCPUs (AMD EPYC).", "HSE06+SOC single point with band energies (14 atoms, 4×4×4 k-mesh, bands at 1 k-point): 6.7 min on 32 vCPUs (Intel Xeon).", "Together these used 3.8 vCPU-hours."]}}